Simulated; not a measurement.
{"formula": "Hf6SnSb2", "space_group": "P-62m", "property": "plasma frequency and Fermi velocity", "method": {"name": "r²SCAN", "program": "The DFT code and BoltzTraP2 26.3.1", "known_error": "In our tests on 28 metals, its plasma frequencies missed the measured ones by 13% in the median and were mostly too high, most of all in the magnets Fe and FeSn, at 1.7 and 2.6 times the measured."}, "notes": ["BoltzTraP2 interpolated the bands from 108 irreducible k-points. The sums over the Fermi surface are at 300 K, without spin–orbit coupling. The plasma frequency is Drude's, unscreened. All electrons are taken to have one mean free path λ, which isn't calculated. Correlations that make electrons heavier are left out."], "values": {"plasma_frequency_eV": 1.59, "rms_fermi_velocity_1e5_m_per_s": 2.74, "resistivity_times_mean_free_path_1e-16_ohm_m2": 58.9, "lowest_plasma_frequency_eV": 1.57, "highest_plasma_frequency_eV": 1.65, "resistivity_times_mean_free_path_along_best_axis_1e-16_ohm_m2": 57.7, "resistivity_times_mean_free_path_along_worst_axis_1e-16_ohm_m2": 59.5}, "structure": {"cell": {"a": 7.564, "c": 3.993}, "sites": [["Hf", "3f", 0.4063, 0, 0], ["Hf", "3g", 0.7446, 0, 0.5], ["Sn", "1a", 0, 0, 0], ["Sb", "2d", "1/3", "2/3", 0.5]], "relaxed_in": "r²SCAN", "starting_structure": "a calculated one from the Alexandria database"}, "ground_state": {"method": "r²SCAN", "program": "dft", "energy_above_hull_meV_per_atom": 42, "magnetic_order": "none"}, "notes_on_the_results": {"notes": ["The plasma frequency is 1.57 eV in the ab plane and 1.65 along c, with a root mean square of 1.59. On their own k-mesh, these sums have 0.29 states per eV and atom at the Fermi level.", "The resistivity times λ is 59.5 × 10⁻¹⁶ Ω m² in the ab plane and 57.7 along c, with a harmonic mean of 58.9."]}, "run_times": {"this_property": ["r²SCAN single point with band energies (9 atoms, 270 k-points, bands at 49 k-points): 35 s on 4 vCPUs (Intel Xeon).", "r²SCAN single point with band energies, 2 runs (9 atoms, 270 k-points): 18 s (bands at 108 k-points) and 58 s (bands at 320 k-points) on 16 vCPUs (Intel Xeon).", "BoltzTraP2, band interpolation and Boltzmann transport, 2 runs (9 atoms, 6 bands): 2 s (49 irreducible k-points) and 3 s (108 irreducible k-points) on 4 vCPUs (Intel Xeon).", "Together these used 23 vCPU-minutes."]}}